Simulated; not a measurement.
{"formula": "As2Se3", "space_group": "P2_1/c", "property": "Seebeck coefficient against doping and temperature", "of": {"carriers": "electrons"}, "method": {"name": "Boltzmann equation at a constant relaxation time, on r²SCAN's bands with spin–orbit coupling and without rVV10", "program": "The DFT code and BoltzTraP2 26.3.1", "known_error": "In our only tests with gaps over 1 eV in r²SCAN, on three oxides and TiCoSb, whose gaps reach 2.2 eV, it fell short of all 14 measured coefficients, typically by a third. Our checks add no k-points between the lines that a note describes, so a value can occasionally be off by several times what they show, above all where many bands cross near an edge, as in a supercell."}, "notes": ["Each mass is that of one parabolic band with as many electrons and the same conductivity or Seebeck coefficient.", "The values without an axis are for grains of all orientations side by side. In so low a symmetry the axes are the conductivity's principal ones, which are found anew at each doping and temperature.", "While one sign of carrier conducts, the coefficient depends on how the relaxation time changes with energy, and not on its length. The second set of values has scattering in proportion to the density of states, which in doped crystals missed measurements by more, nearly always falling short, and sometimes had the wrong sign.", "The highest power factor is sought among the dopings of 10¹⁷ to 10²¹ per cm³ that give the coefficient the carriers' own sign, and leave the Fermi level within 0.5 eV of the gap.", "Doping only moves the Fermi level in the static crystal's bands, which is crude at 10²¹ per cm³. Phonon drag and polarons are left out, and whether the crystal can be so doped or so heated isn't calculated.", "The remaining notes are on the crystal's structure and ground state.", "The gap in r²SCAN+rVV10 is typically 20 to 30% too narrow, by our tests."], "structure": {"cell": {"a": 4.327, "b": 10.001, "c": 12.799, "beta": 109.23}, "sites": [["As", "4e", 0.1074, 0.1756, 0.4892], ["As", "4e", 0.374, 0.1972, 0.7646], ["Se", "4e", 0.1291, 0.6195, 0.5972], ["Se", "4e", 0.3164, 0.0914, 0.3468], ["Se", "4e", 0.4409, 0.7022, 0.3782]], "relaxed_in": "r²SCAN+rVV10", "starting_structure": "a measured one from the Crystallography Open Database"}, "values": {"net_doping_per_cm3": [1e+18, 1e+19, 1e+20, 1e+21], "seebeck_coefficient_microvolt_per_K": {"300 K": [-616, -419, -226, -64], "600 K": [-691, -493, -296, -108], "900 K": [-726, -529, -332, -137]}, "seebeck_coefficient_with_scattering_by_density_of_states_microvolt_per_K": {"300 K": [-566, -368, -180, -57], "600 K": [-663, -465, -271, -106], "900 K": [-711, -516, -320, -138]}, "seebeck_coefficient_by_axis_microvolt_per_K": {"best conducting": {"300 K": [-611, -413, -220, -63], "600 K": [-685, -487, -290, -101], "900 K": [-718, -521, -323, -126]}, "second": {"300 K": [-614, -416, -224, -54], "600 K": [-685, -487, -289, -101], "900 K": [-719, -523, -325, -135]}, "third": {"300 K": [-638, -440, -246, -80], "600 K": [-716, -517, -320, -131], "900 K": [-750, -555, -357, -158]}}, "conductivity_over_relaxation_time_1e18_per_ohm_m_s": {"300 K": [0.031, 0.31, 3.0, 22], "600 K": [0.024, 0.24, 2.4, 20], "900 K": [0.021, 0.21, 2.1, 18]}, "conductivity_over_relaxation_time_by_axis_1e18_per_ohm_m_s": {"best conducting": {"300 K": [0.047, 0.47, 4.5, 31], "600 K": [0.035, 0.35, 3.4, 28], "900 K": [0.029, 0.29, 2.9, 24]}, "second": {"300 K": [0.03, 0.3, 2.9, 20], "600 K": [0.023, 0.23, 2.2, 18], "900 K": [0.019, 0.19, 1.9, 16]}, "third": {"300 K": [0.016, 0.16, 1.6, 14], "600 K": [0.015, 0.15, 1.5, 14], "900 K": [0.014, 0.14, 1.4, 14]}}, "undoped_seebeck_coefficient_microvolt_per_K": {"900 K": 1}, "undoped_seebeck_coefficient_with_scattering_by_density_of_states_microvolt_per_K": {"900 K": 218}, "undoped_seebeck_coefficient_by_axis_microvolt_per_K": {"best conducting": {"900 K": 439}, "second": {"900 K": -377}, "third": {"900 K": -465}}, "undoped_conductivity_over_relaxation_time_1e18_per_ohm_m_s": {"900 K": 0.0013}, "undoped_conductivity_over_relaxation_time_by_axis_1e18_per_ohm_m_s": {"best conducting": {"900 K": 0.0019}, "second": {"900 K": 0.0013}, "third": {"900 K": 0.00071}}, "undoped_carriers_of_each_sign_per_cm3": {"900 K": 3.1e+16}, "fermi_level_above_the_conduction_band_bottom_eV": {"300 K": [-0.12, -0.06, 0.0, 0.11], "600 K": [-0.3, -0.19, -0.06, 0.1], "900 K": [-0.5, -0.32, -0.14, 0.08]}, "conductivity_mass_in_electron_masses": {"300 K": [0.91, 0.91, 0.95, 1.3], "600 K": [1.2, 1.2, 1.2, 1.4], "900 K": [1.3, 1.4, 1.4, 1.6]}, "seebeck_mass_in_electron_masses": {"300 K": [2.6, 2.6, 2.6, 2.2], "600 K": [2.3, 2.3, 2.3, 2.0], "900 K": [2.0, 2.0, 2.0, 1.8]}, "highest_power_factor_over_relaxation_time_1e10_W_per_m_K2_s": {"300 K": 17, "600 K": 29, "900 K": 37}, "doping_at_that_power_factor_per_cm3": {"300 K": 2e+20, "600 K": 4e+20, "900 K": 6e+20}, "seebeck_coefficient_at_that_power_factor_microvolt_per_K": {"300 K": -164, "600 K": -178, "900 K": -182}, "gap_of_these_bands_eV": 1.51}, "ground_state": {"method": "r²SCAN+rVV10", "program": "dft", "energy_above_hull_meV_per_atom": 0, "magnetic_order": "none"}, "notes_on_the_results": {"notes": ["The bands have a gap of 1.51 eV, against a gap of 1.52 eV without spin–orbit coupling.", "The sums count the calculated bands' states within 1.2 eV of the band edges, with BoltzTraP2's limit on the Fermi function's argument (fd._FD_XMAX) set to 60. For the second set, our script finds the mean squared velocity at each energy in bins of 0.005 meV, on up to eight randomly shifted k-meshes.", "BoltzTraP2 interpolated the bands from 2,419 k-points that symmetry leaves distinct, and misses further points near the edges by about 1 meV. The crystal's lattice planes lie up to 12.1 Å apart, so each k-point near a band edge was put on a line of 16 across the zone, at right angles to those planes. As a check, the sums were repeated with lines of half as many, and with a Fourier series that is smoother from one line to the next, each time with other random shifts. That changes the given tables of Seebeck coefficients and conductivities by 5% or less, with a coefficient's size taken as at least 86 μV/K and at most 500.", "The undoped values hang on the gap, and the coefficient above all on the assumption that electrons and holes have the same relaxation time. At 900 K they hold only for a perfect crystal, since a real one's defects can outnumber so few carriers. At 300 and 600 K so few carriers cross the gap that they aren't given."]}, "run_times": {"this_property": ["r²SCAN single point (20 atoms, 20 k-points): 11 s on 4 vCPUs (AMD EPYC).", "r²SCAN single point (20 atoms, 84 k-points): 28 s on 16 vCPUs (Intel Xeon).", "r²SCAN single point with band energies, 3 runs (20 atoms, 20 k-points): from 14 s (bands at 30 k-points) to 19 s (bands at 61 k-points) on 16 vCPUs, summing to 50 s.", "r²SCAN+SOC single point with band energies, 22 runs (20 atoms, 20 k-points): from 54 s (bands at 30 k-points) to 7.0 min (bands at 125 k-points) on 16 vCPUs, summing to 82 min.", "BoltzTraP2, band interpolation and Boltzmann transport, 3 runs (20 atoms, 21 bands): from 37 s (1,359 irreducible k-points) to 77 s (2,419 irreducible k-points) on 4 vCPUs (AMD EPYC), summing to 2.8 min.", "Together these used 22 vCPU-hours."]}}